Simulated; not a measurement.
{"film": "densified amorphous SiO₂", "guest": "W", "charge": "0", "method": "Plane-wave PAW DFT in our DFT code, at Γ, in fixed periodic cells with one added atom of the guest. Many starts were proposed by a learned potential, and r²SCAN found every structure here, with a cutoff of 330 eV, coarse grids and a held total spin. Energies are single points at those structures, with a free spin and the program's search for lower electronic states, in r²SCAN, r²SCAN+rVV10 and PBEsol at 570 eV, and in HSE06 and DD-PBE0 at 510 eV. (The cutoffs are smooth, and the program's warnings quote their upper ends, 10% higher.) Another method may prefer another site, spin or path than r²SCAN's. DD-PBE0 is PBE0 with 1/ε∞ of exact exchange, here 0.43. A full shell with a wide gap was tested for a magnetic state only in r²SCAN. There is no spin–orbit coupling, and no thermal or zero-point term. A cell's highest filled and lowest empty Kohn–Sham levels are given where they lie at the guest, shifted for its images, which can put them outside the gap.", "cells": "The film is modelled by 5 periodic cells, with no surface, which were chosen from 12 for a low energy and a wide gap. Each was built from chosen groups, with no dangling bond, by Wooten, Winer and Weaire's bond switching on our own rough springs, at a chosen 2.7 g/cm³, so its chemistry is assumed, and a deposited film has more defects. The learned potential PET-MAD-S 1.6 then relaxed each, with or without a brief anneal, and kept whichever of 40 or more local disturbances lowered it, and r²SCAN+rVV10 relaxed it to zero stress. This record uses 2 of them.", "check_against_measurements": "This film and charge haven't been checked. In the method's main check, which it missed, singly charged ions' barriers in SiO₂ and As₂Se₃ were about a quarter too low. Six looser comparisons were from 56% too low to 31% too high, and four disputed or doubtful measurements were missed by factors of 2 to 9.", "known_errors": "Cells' barriers scatter by a median 21% of their mean. A missed chain leaves a barrier too high, and a missed site too low. Searched twice as hard from another seed, 11 barriers under 2.8 eV moved by a mean of 7% (37% at worst). Higher ones are usually too high: 11 moved by a mean of 12% (39% at worst), mostly downwards. The RPA, at r²SCAN's structures, differed from 113 full shells' barriers by a mean of 4%, and VASP's r²SCAN from 14 barriers by 1%. In cells four times as large, 9 barriers at charge +1 moved by a mean of 1.4%, and 3 other saddles weren't found again. Real films have rarer and deeper traps, and other defects, than a few small cells do.", "film_alone": {"atoms_in_a_cell": {"Si": 40, "O": 80}, "density_g_per_cm3": 2.57, "r²SCAN_permittivity_at_Γ_as_a_median_of_three_cells": {"static": 4.32, "optical": 2.33}, "gap_at_Γ_eV": {"r²SCAN": 6.37, "r²SCAN+rVV10": 6.26, "PBEsol": 5.62, "HSE06": 7.54, "DD-PBE0": 10.23}}, "definitions": "A cell's barrier is the highest top on the lowest chain of hops found that takes the guest from its lowest site to a site at least 10 Å away, and counts from the lowest site. The search, in r²SCAN, pulled the guest from the low sites in many directions, ran elastic bands between some of them, converged the saddles that mattered, and relaxed to both sides of each. The other methods were run only at the first site and r²SCAN's one or two highest tops, so they can miss their own highest. It's that atom's own barrier, with no field and no other defect. The charge is the whole cell's, and the barrier has no correction for its images. The film's strain energy is that of its atoms as they stand, with the guest taken away, over the untouched film. Its lasting change compares the last site with the first, each emptied and relaxed. Two of the film's atoms count as bonded up to 0.33 Å over their covalent radii's sum, unless both are Si, Ge, B or P and they share two or more N, O or C neighbours. A bond is listed as broken or made only if their distance also changes by over 0.5 Å, and a metal's contacts with metals, Si or Ge aren't listed.", "this_charge's_mean_energy_over_the_stablest_at_mid-gap_eV": {"r²SCAN": 0.08, "HSE06": 0.34}, "mean_barrier_eV": {"r²SCAN": 3.51, "r²SCAN+rVV10": 3.48, "PBEsol": 3.47, "HSE06": 3.62, "DD-PBE0": 3.79}, "methods_spread_percent_of_r²SCAN's": 9, "methods_agree_on_the_cells'_order": true, "rates": {"about": "log₁₀ of the rate a second of such a move, from each method's mean barrier, with an assumed prefactor of 10¹³ a second, no field, and the film and the charge unchanged. An error of 0.2 eV is 1.5 powers of ten at 400 °C.", "100 °C": {"r²SCAN": -34.4, "r²SCAN+rVV10": -34.0, "PBEsol": -33.9, "HSE06": -35.9, "DD-PBE0": -38.2, "r²SCAN's_slowest_and_fastest_cells": [-36.5, -32.3]}, "400 °C": {"r²SCAN": -13.3, "r²SCAN+rVV10": -13.1, "PBEsol": -13.0, "HSE06": -14.1, "DD-PBE0": -15.4, "r²SCAN's_slowest_and_fastest_cells": [-14.5, -12.1]}}, "by_cell": {"cell 1": {"search": "9 paths that a learned potential proposed, 535 pulls (211 of them drawing together atoms of the film that had lost a bond) and 14 bands met 253 sites and 62 converged saddles, in 19,961 force calls, of which the last 7,463 gained little or nothing.", "barrier_eV": {"r²SCAN": 3.67, "r²SCAN+rVV10": 3.64, "PBEsol": 3.63, "HSE06": 3.7, "DD-PBE0": 3.86}, "r²SCAN": {"lowest_site": {"film's_bonds_changed": {"broken": {"Si–O": 2}}, "neighbours_Å": "O 1.67, O 2.24, O 2.30, Si 2.42, Si 2.44", "guest's_Bader_charge_e": 1.15, "cell's_moment_μB": 0, "highest_filled_level": {"over_the_film's_valence_edge_eV": 3.38, "share_on_the_guest": 0.65}, "lowest_empty_level": {"over_the_film's_valence_edge_eV": 5.31, "share_on_the_guest": 0.54}, "film's_strain_energy_eV": 10.37, "atoms_within_3.6_Å_of_the_guest_xyz": "O -0.85 -1.39 -0.39; O -1.92 0.70 0.91; O 1.00 1.76 1.08; Si 0.91 -0.04 -2.24; Si 2.19 -0.99 0.42; O -0.99 2.91 -0.02; O 2.73 -0.09 1.77; Si 0.56 3.20 0.34; Si -2.38 2.21 0.38; O 1.35 -1.62 -2.55; Si -2.52 -0.27 2.14; O 2.09 1.10 -2.41; O -1.26 -0.51 3.10; Si 2.38 1.44 2.03; O 2.16 -2.55 0.91"}, "highest_top": {"distance_from_the_lowest_site_Å": 8.6, "film's_bonds_changed_since_then": {"broken": {"Si–O": 1}, "made": {"Si–O": 2}}, "neighbours_Å": "O 1.89, O 2.06, Si 2.26, O 2.37, O 2.39", "guest's_Bader_charge_e": 0.91, "cell's_moment_μB": 0.0, "guest's_Hirshfeld_moment_μB": 0.02, "highest_filled_level": {"over_the_film's_valence_edge_eV": 4.13, "share_on_the_guest": 0.63}, "lowest_empty_level": {"over_the_film's_valence_edge_eV": 5.55, "share_on_the_guest": 0.63}, "film's_strain_energy_eV": 7.75, "atoms_within_3.6_Å_of_the_guest_xyz": "O 0.34 0.23 -1.84; O 0.85 0.49 1.80; Si 1.42 1.68 0.51; O -1.76 -1.27 -0.96; O -1.33 -1.16 1.62; Si 1.93 -0.84 1.94; Si -2.48 -1.59 0.50; Si 1.21 -0.90 -2.59; O 2.27 -1.58 -1.60; O 0.79 3.20 0.55; O 0.95 -1.92 2.66; Si -1.40 -2.20 -2.32; Si -0.57 -1.61 3.06; O 2.93 -1.73 0.99; O 2.97 1.69 1.04; O 0.03 -1.94 -3.02"}, "hops": [{"top_eV": 3.48, "neighbours_at_the_top_Å": "O 1.82, O 1.92, O 2.13, Si 2.40, Si 2.47", "next_site_eV": 1.44, "neighbours_there_Å": "O 1.83, O 1.84, Si 2.44, Si 2.48, O 2.60", "guest_moves_Å": 3.1, "film's_largest_move_Å": 2.1, "lesser_sites_passed": 3}, {"top_eV": 3.62, "neighbours_at_the_top_Å": "O 1.75, O 2.23, O 2.40, Si 2.44", "next_site_eV": 1.32, "neighbours_there_Å": "O 1.69, O 1.88, Si 2.42, Si 2.46, Si 2.52, O 2.60", "guest_moves_Å": 2.1, "film's_largest_move_Å": 2.4, "lesser_sites_passed": 2}, {"top_eV": 3.0, "neighbours_at_the_top_Å": "O 1.79, O 2.11, O 2.35, Si 2.39", "next_site_eV": 1.26, "neighbours_there_Å": "O 1.67, Si 2.41, Si 2.41, O 2.49, O 2.51, O 2.58", "guest_moves_Å": 1.6, "film's_largest_move_Å": 2.2, "lesser_sites_passed": 2}, {"top_eV": 3.08, "neighbours_at_the_top_Å": "O 1.81, Si 2.27, O 2.31, O 2.33, O 2.34", "next_site_eV": 0.91, "neighbours_there_Å": "O 1.68, O 2.15, Si 2.40, Si 2.42, O 2.44", "guest_moves_Å": 3.1, "film's_largest_move_Å": 2.1, "lesser_sites_passed": 4}, {"top_eV": 3.03, "neighbours_at_the_top_Å": "O 1.94, O 2.11, Si 2.40, O 2.51, O 2.55", "next_site_eV": 1.02, "neighbours_there_Å": "O 1.88, O 1.95, O 2.22, Si 2.44, Si 2.48, O 2.70", "guest_moves_Å": 2.8, "film's_largest_move_Å": 2.6, "lesser_sites_passed": 1}, {"top_eV": 3.67, "neighbours_at_the_top_Å": "O 1.89, O 2.06, Si 2.26, O 2.37, O 2.39", "next_site_eV": 1.72, "neighbours_there_Å": "O 1.88, O 1.95, O 2.40, Si 2.42, Si 2.47, O 2.64", "guest_moves_Å": 3.1, "film's_largest_move_Å": 1.5, "lesser_sites_passed": 10}], "film's_bonds_changed_at_the_end": {"broken": {"Si–O": 2}, "made": {"Si–O": 2}}, "lasting_change_in_the_film_eV": 0.0}}, "cell 2": {"search": "10 paths that a learned potential proposed, 623 pulls (240 of them drawing together atoms of the film that had lost a bond) and 25 bands met 333 sites and 55 converged saddles, in 27,191 force calls, of which the last 7,445 gained little or nothing.", "barrier_eV": {"r²SCAN": 3.35, "r²SCAN+rVV10": 3.31, "PBEsol": 3.31, "HSE06": 3.55, "DD-PBE0": 3.73}, "r²SCAN": {"lowest_site": {"film's_bonds_changed": {"broken": {"Si–O": 2}}, "neighbours_Å": "O 1.83, O 1.83, Si 2.47, Si 2.47", "guest's_Bader_charge_e": 1.21, "cell's_moment_μB": 0, "highest_filled_level": {"over_the_film's_valence_edge_eV": 2.92, "share_on_the_guest": 0.76}, "lowest_empty_level": {"over_the_film's_valence_edge_eV": 4.86, "share_on_the_guest": 0.59}, "film's_strain_energy_eV": 10.52, "atoms_within_3.6_Å_of_the_guest_xyz": "O -0.73 -1.68 -0.04; O 0.81 1.64 0.05; Si -1.03 0.79 2.10; Si -1.63 0.14 -1.86; Si -2.16 -2.41 0.32; O -2.13 1.67 -2.05; O -0.95 -0.54 -3.21; O -0.40 -0.07 3.39; Si 1.58 3.05 0.26; O 2.09 -1.61 2.23; O -2.67 0.70 2.15; O -2.94 -0.87 -1.88"}, "highest_top": {"distance_from_the_lowest_site_Å": 4.2, "film's_bonds_changed_since_then": {"broken": {"Si–O": 2}, "made": {"Si–O": 2}}, "neighbours_Å": "O 1.85, O 2.18, O 2.37, Si 2.48, Si 2.60", "guest's_Bader_charge_e": 1.33, "cell's_moment_μB": 2.0, "guest's_Hirshfeld_moment_μB": 1.59, "highest_filled_level": {"over_the_film's_valence_edge_eV": 3.26, "share_on_the_guest": 0.63}, "lowest_empty_level": {"over_the_film's_valence_edge_eV": 4.1, "share_on_the_guest": 0.58}, "film's_strain_energy_eV": 10.81, "atoms_within_3.6_Å_of_the_guest_xyz": "O -1.23 -0.02 -1.38; O 0.84 1.87 -0.76; O 0.71 -2.07 0.91; Si 0.75 1.75 1.58; Si -2.25 -0.55 1.18; O 0.80 -2.34 -1.60; O 0.28 0.95 2.92; Si 0.32 -3.20 -0.30; Si -2.40 0.89 -2.10; Si 2.35 -2.08 1.33; O -3.21 0.80 1.00; O -2.02 -0.76 2.80; O 2.37 1.99 1.73; O 3.00 -1.88 -0.16"}, "hops": [{"top_eV": 1.9, "neighbours_at_the_top_Å": "O 1.85, O 2.18, Si 2.45, Si 2.46, O 2.49", "next_site_eV": 0.35, "neighbours_there_Å": "O 1.66, O 2.35, Si 2.44, Si 2.48, O 2.66", "guest_moves_Å": 0.9, "film's_largest_move_Å": 1.7, "lesser_sites_passed": 1}, {"top_eV": 3.33, "neighbours_at_the_top_Å": "O 1.87, O 1.89, Si 2.33, O 2.49, O 2.80", "next_site_eV": 1.06, "neighbours_there_Å": "O 1.87, O 1.97, O 2.06, Si 2.46, Si 2.65", "guest_moves_Å": 3.3, "film's_largest_move_Å": 2.0, "lesser_sites_passed": 3}, {"top_eV": 3.35, "neighbours_at_the_top_Å": "O 1.85, O 2.18, O 2.37, Si 2.48, Si 2.60", "next_site_eV": 0.47, "neighbours_there_Å": "O 1.84, O 1.85, O 2.35, Si 2.43, Si 2.43, O 2.76", "guest_moves_Å": 4.2, "film's_largest_move_Å": 2.0, "lesser_sites_passed": 5}, {"top_eV": 3.02, "neighbours_at_the_top_Å": "O 1.86, O 1.93, O 2.15, Si 2.47, O 2.48, Si 2.52, Si 2.72", "next_site_eV": 1.06, "neighbours_there_Å": "O 1.85, O 1.85, Si 2.49, Si 2.53", "guest_moves_Å": 1.3, "film's_largest_move_Å": 1.4, "lesser_sites_passed": 1}, {"top_eV": 2.97, "neighbours_at_the_top_Å": "O 1.95, O 2.17, O 2.32, Si 2.62, O 2.81", "next_site_eV": 0.61, "neighbours_there_Å": "O 1.94, O 1.94, O 2.35, Si 2.41, Si 2.41, O 2.44, O 2.47", "guest_moves_Å": 6.2, "film's_largest_move_Å": 1.4, "lesser_sites_passed": 6}, {"top_eV": 2.82, "top_is": "the highest point of a pull or a band, as no saddle converged", "neighbours_at_the_top_Å": "O 1.92, O 2.35, O 2.39, Si 2.50", "next_site_eV": 0.73, "neighbours_there_Å": "O 1.86, O 1.88, Si 2.35, O 2.37, Si 2.62", "guest_moves_Å": 3.0, "film's_largest_move_Å": 1.6, "lesser_sites_passed": 2}], "film's_bonds_changed_at_the_end": {"broken": {"Si–O": 2}, "made": {"Si–O": 2, "Si–Si": 1}}, "lasting_change_in_the_film_eV": 0.0}}}, "doubts": ["Some of these results are doubtful; see the notes after them."], "notes_on_the_results": {"doubts": ["At the highest top in cell 2, the state in r²SCAN, r²SCAN+rVV10, PBEsol, HSE06 and DD-PBE0 has a moment of about 2 μB, but the structure was found with 0.", "In cell 2 the single points put the barrier far from the search's own, so an electronic state probably differs.", "In cell 2 the guest leaves the film damaged, so a lower way probably exists, which may be a collective one."]}, "run_times": ["further relaxations at one charge, in r²SCAN at the searches' cutoff, in our DFT code, 2 runs (121 atoms): 109 to 125 s each on one H100.", "a stretch of the search for hops, in r²SCAN at the searches' cutoff, in our DFT code, 4 runs (121 atoms): 419 to 2,333 s each on one H100.", "searches for saddles and their ends with a learned potential, and not DFT, 4 runs (121 atoms): 446 to 795 s each on one shared H100.", "saddles from proposed paths, in r²SCAN at the searches' cutoff, in our DFT code, 2 runs (121 atoms): 300 to 341 s each on one H100.", "single points in r²SCAN, with the search for lower states, in our DFT code, 7 runs (120 to 121 atoms): 58 to 2,144 s each on 8 vCPUs (AMD EPYC 9755).", "single points in r²SCAN, then r²SCAN+rVV10, then PBEsol, with the search for lower states, in our DFT code, 6 runs (121 atoms): 248 to 1,206 s each on 8 vCPUs (AMD EPYC 9755).", "single points in HSE06, then DD-PBE0, with the search for lower states, in our DFT code, 6 runs (121 atoms): 46 to 135 s each on one H100.", "relaxations of the film with the guest taken out, in r²SCAN at the searches' cutoff, in our DFT code, 2 runs (120 atoms): 343 to 357 s each on 4 vCPUs (AMD EPYC 9755)."]}